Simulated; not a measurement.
{"film": "amorphous In–Ga–Zn oxide (In:Ga:Zn = 1:1:2)", "defect": "an oxygen vacancy", "method": "Plane-wave PAW DFT in VASP 6.6.1, with the potentials In_d, Ga_d_GW, Zn, O and H, at 450 eV, in a periodic amorphous cell of about 72 metal atoms, made self-consistent at the one k-point (¼, ¼, ¼). Each run begins with a rough one in PBEsol, which in a charged cell gives a BRMIX warning, as it starts from neutral atoms. Every run is a single point at a structure that r²SCAN relaxed in our DFT code, in a cell that a learned potential had quenched. A defect's structure is a minimum from a search about one site. It needn't be the lowest there, nor its charge the stable one. The cell has one defect for about 100 O, and a uniform background cancels any charge. Its O are matched to the perfect film's by the least movement, which also names any vacant site, and a distance from the defect is from the nearest of that site and its H. The O K edge is the absorption of X-rays by one O's 1s electron, in the dipole approximation, as the mean of three polarisations. The cell is made self-consistent, without spin, with a whole 1s electron or half of one taken from that O and from the cell, in the meta-GGA r²SCAN or LAK. With that density held, the empty levels are found at four special k-points. A line's energy is its level, plus the cost in total energy of the whole hole in the same functional, plus one constant for each method, which puts crystalline ZnO's highest peak at 537.6 eV, the median of seven published spectra, which span 1.1 eV. Lines are Gaussians, 1 eV wide at half height, and there are no vibrations or excitations of a second electron. Everything is for 528 to 548 eV. The edge is where the cross-section first reaches 0.25 Mb, the mean energy is weighted by it, and a peak is a maximum that stands out by 3% of the highest. An initial-state shift is the depth of r²SCAN's 1s level with no hole, less the mean in the perfect cell. For that, the levels of the half of the atoms that lie furthest from the defect are aligned with the perfect cell's. The O is the hydroxyl's, or at a vacancy the one within 4 Å whose level the vacancy changes most, up or down. It's compared with the O at the same site of the perfect film. A film's spectrum would be the mean over all its O. In, Ga and Zn count as bonded to O within 2.65, 2.35 and 2.5 Å, and to H within 2.45, 2.2 and 2.25, and H to O within 1.3.", "film's_making": "The film is modelled by 8 cubic, periodic and stoichiometric cells of 162 atoms, with no surface and no hydrogen of their own. A learned potential cooled each from a melt, at 30 K/ps from 1,900 to 700 K, at no pressure. Most compositions were cooled more slowly, but those like this one then tend to crystallise. r²SCAN relaxed the cells to zero pressure, though a cube keeps a shear stress of about 1 GPa, and aged them: it put a vacancy (neutral, and +2) or a proton at each O, or a hydride beside each metal atom, relaxed, undid that and relaxed again, and kept any form that was over 0.04 eV lower with no O–O or metal–metal bond. A wider search can still find lower ones. A sputtered or ALD film isn't made so, and its structure may differ.", "known_errors": "At three sites in r²SCAN with a whole hole, a 3×3×3 mesh in place of the four k-points changed the cross-section by 1% on average, and moved the edge and peaks by at most 0.1 eV, though a faint peak can come or go. No larger cell was tried, and no second code has repeated a spectrum.", "lab_check": "Six measured peaks of crystalline β-Ga₂O₃, In₂O₃ and Mg(OH)₂ were compared with our nearest ones. On the scale that we had fixed beforehand, from the highest peaks of ZnO and MgO, r²SCAN's with a whole hole were 1.0 eV off on average, or 30% of the peaks' spacing, which misses our bar of 15%. That matched different peaks of MgO, so after seeing the spectra we set the scale here on ZnO alone. On it the miss is 0.5 eV (15%) with a whole hole in either functional, which is no fresh test. Half a hole does as well on the oxides, but gives no separate first peak in the hydroxide. The heights weren't checked, and we found no measured spectrum of a film like these or of a defect.", "series": "O K edges: oxygen vacancies in amorphous In–Ga–Zn oxide (In:Ga:Zn = 1:1:2)", "cell": {"name": "cell 4, site 85", "atoms_with_no_defect": "In18 Ga18 Zn36 O90", "side_Å": 12.73, "film's_density_g/cm³": 5.67}, "charge": "0", "metals_about_the_vacant_site_in_the_perfect_film": "GaZn2", "atoms_within_4_Å_of_the_defect_or_described_below,_by_their_numbers_in_this_cell,_xyz_in_Å": "the vacant site: 0.00 0.00 0.00; Ga 20: -0.49 -0.91 1.13; Zn 39: -0.27 -0.71 -1.42; Zn 67: 1.92 0.45 0.08; O 154: -0.72 0.11 2.67; O 121: 1.49 -1.32 -2.12; O 86: 0.71 -2.34 1.59; O 136: -2.35 -1.48 1.34; O 109: 1.93 2.03 1.33; O 74: -0.25 0.47 -3.08; O 146: -1.89 -1.76 -1.96; O 132: 2.43 1.73 -1.37; O 141: 3.39 -0.77 0.08; Zn 54: 0.47 3.36 0.82; Zn 70: -2.50 -2.53 -0.27; O 96: -1.26 3.45 0.03; Ga 19: 1.49 -0.25 -3.69", "O": "atom 109", "is": "the most changed O within 4 Å", "neighbours_(and_how_many_O_each_metal_has)": "Zn at 1.97 Å (4 O), Zn at 2.01 Å (3 O), Zn at 2.03 Å (4 O), In at 2.17 Å (6 O)", "from_the_defect_Å": 3.1, "in_the_perfect_film": "Zn at 1.94 Å (4 O), Zn at 2.02 Å (4 O), Zn at 2.05 Å (4 O), In at 2.14 Å (6 O)", "moved_from_there_Å": 0.08, "initial-state_shift_in_r²SCAN_eV": 0.1, "of_which_the_change_from_the_perfect_film_eV": 0.22, "absorption_in_the_perfect_film": {"cross-section_in_Mb_at_every_0.5_eV_from_528_eV": {"r²SCAN, whole hole": "0.00 0.00 0.00 0.00 0.00 0.01 0.04 0.09 0.17 0.33 0.63 1.01 1.29 1.30 1.04 0.78 0.65 0.65 0.65 0.61 0.62 0.66 0.67 0.64 0.59 0.55 0.53 0.59 0.60 0.52 0.42 0.35 0.33 0.32 0.30 0.28 0.29 0.32 0.31 0.30 0.30", "r²SCAN, half a hole": "0.00 0.00 0.00 0.00 0.01 0.03 0.07 0.12 0.21 0.35 0.56 0.86 1.19 1.34 1.20 0.97 0.84 0.77 0.70 0.73 0.80 0.84 0.85 0.81 0.73 0.66 0.72 0.79 0.76 0.64 0.51 0.44 0.43 0.39 0.36 0.36 0.37 0.36 0.35 0.34 0.31", "LAK, whole hole": "0.00 0.00 0.00 0.00 0.00 0.01 0.04 0.10 0.19 0.38 0.71 1.10 1.32 1.23 0.93 0.70 0.61 0.62 0.60 0.57 0.60 0.64 0.65 0.62 0.57 0.53 0.52 0.57 0.57 0.49 0.40 0.34 0.32 0.32 0.29 0.28 0.29 0.31 0.30 0.30 0.29"}, "peaks_in_eV_(and_Mb)": {"r²SCAN, whole hole": "534.2 (1.33), 538.9 (0.68), 541.8 (0.61)", "r²SCAN, half a hole": "534.5 (1.34), 538.9 (0.85), 541.6 (0.79)", "LAK, whole hole": "534.1 (1.33), 538.9 (0.65), 541.7 (0.58)"}, "edge_eV": {"r²SCAN, whole hole": 532.28, "r²SCAN, half a hole": 532.15, "LAK, whole hole": 532.21}, "mean_energy_eV": {"r²SCAN, whole hole": 538.43, "r²SCAN, half a hole": 538.7, "LAK, whole hole": 538.37}}, "absorption_with_the_defect": {"cross-section_in_Mb_at_every_0.5_eV_from_528_eV": {"r²SCAN, whole hole": "0.00 0.00 0.00 0.00 0.00 0.01 0.04 0.11 0.30 0.62 0.82 0.93 1.04 1.04 0.88 0.72 0.67 0.64 0.65 0.65 0.69 0.73 0.68 0.60 0.55 0.52 0.49 0.53 0.56 0.53 0.46 0.39 0.37 0.35 0.31 0.29 0.32 0.35 0.35 0.33 0.32", "r²SCAN, half a hole": "0.00 0.00 0.00 0.00 0.01 0.04 0.08 0.19 0.40 0.61 0.73 0.88 1.05 1.12 1.02 0.90 0.79 0.74 0.70 0.77 0.91 0.91 0.82 0.77 0.68 0.61 0.63 0.69 0.71 0.66 0.54 0.49 0.46 0.41 0.37 0.38 0.41 0.40 0.39 0.37 0.34", "LAK, whole hole": "0.00 0.00 0.00 0.00 0.00 0.01 0.04 0.14 0.35 0.65 0.82 0.95 1.05 1.01 0.84 0.68 0.62 0.60 0.61 0.62 0.67 0.69 0.65 0.58 0.54 0.50 0.47 0.51 0.54 0.51 0.44 0.38 0.37 0.35 0.31 0.29 0.31 0.34 0.33 0.32 0.31"}, "peaks_in_eV_(and_Mb)": {"r²SCAN, whole hole": "534.2 (1.06), 538.5 (0.73), 542.0 (0.56), 546.6 (0.36)", "r²SCAN, half a hole": "534.4 (1.12), 538.2 (0.93), 541.9 (0.71), 546.1 (0.41)", "LAK, whole hole": "534.1 (1.05), 538.4 (0.69), 541.9 (0.54)"}, "edge_eV": {"r²SCAN, whole hole": 531.9, "r²SCAN, half a hole": 531.68, "LAK, whole hole": 531.8}, "mean_energy_eV": {"r²SCAN, whole hole": 538.48, "r²SCAN, half a hole": 538.67, "LAK, whole hole": 538.42}}, "change_from_the_perfect_film_eV": {"edge": {"r²SCAN, whole hole": -0.39, "r²SCAN, half a hole": -0.48, "LAK, whole hole": -0.41}, "mean energy": {"r²SCAN, whole hole": 0.05, "r²SCAN, half a hole": -0.03, "LAK, whole hole": 0.05}}, "run_times": ["r²SCAN ground state, with core levels and field gradients, in VASP, 2 runs (161 to 162 atoms): 454 to 636 s each on 16 vCPUs (AMD EPYC, Intel Xeon).", "r²SCAN single point with a core hole, and its absorption at that density, in VASP, 2 runs (161 to 162 atoms): 1,122 to 2,276 s each on 16 vCPUs (AMD EPYC).", "r²SCAN single point with half a core hole, and its absorption at that density, in VASP, 2 runs (161 to 162 atoms): 2,089 to 2,417 s each on 16 vCPUs (AMD EPYC, Intel Xeon).", "LAK single point with a core hole, and its absorption at that density, in VASP, 2 runs (161 to 162 atoms): 2,115 to 3,093 s each on 16 vCPUs (AMD EPYC, Intel Xeon).", "LAK ground state, with core levels and field gradients, in VASP, 2 runs (161 to 162 atoms): 720 to 774 s each on 16 vCPUs (AMD EPYC)."]}